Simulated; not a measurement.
{"formula": "La2GeO4(CO3)", "space_group": "P-1", "property": "electronic permittivity and Born charges", "method": {"name": "HSE06 perturbation theory, with the ions held, on the structure from r²SCAN", "program": "dft", "known_error": "In our tests of HSE06 on 19 crystals without moments, the electronic permittivity was typically 2% from the measured one, and at worst 35% too low."}, "notes": ["The indices and the reflectance, at normal incidence, hold well below the gap and above the vibrations, and the polarisability is by Clausius and Mossotti's relation. A single permittivity is a mean over directions, and the single index and the reflectance follow from the mean electronic permittivity. The principal indices are listed lowest first, and the birefringence is their spread.", "Tensors have x along a and y in the plane of a and b, and a Born tensor is that of the atom at its site's listed position, with a row for each direction of the field. An element's sites are numbered in the structure's order.", "The structure's stability wasn't tested in HSE06.", "The remaining notes are on the crystal's structure and ground state.", "The gap in r²SCAN is typically 20 to 30% too narrow, by our tests."], "structure": {"cell": {"a": 6.822, "b": 6.882, "c": 7.107, "alpha": 94.92, "beta": 117.62, "gamma": 90.9}, "sites": [["La", "2i", 0.2105, 0.3665, 0.2922], ["La", "2i", 0.2482, 0.1002, 0.7917], ["Ge", "2i", 0.255, 0.8537, 0.273], ["C", "2i", 0.3225, 0.5961, 0.7697], ["O", "2i", 0.0046, 0.719, 0.0929], ["O", "2i", 0.1589, 0.0323, 0.4018], ["O", "2i", 0.1871, 0.7268, 0.7593], ["O", "2i", 0.2394, 0.4258, 0.665], ["O", "2i", 0.3815, 0.9802, 0.1516], ["O", "2i", 0.4113, 0.6836, 0.4388], ["O", "2i", 0.468, 0.3691, 0.1211]], "relaxed_in": "r²SCAN", "starting_structure": "a guess, made by putting other elements into another crystal's structure, and relaxing or resizing it with learned potentials"}, "values": {"electronic_permittivity": 3.39, "refractive_index": 1.84, "principal_refractive_indices": [1.791, 1.858, 1.873], "birefringence": 0.082, "reflectance_below_the_gap": 0.088, "electronic_polarisability_Å3_per_formula_unit": 15.6, "electronic_permittivity_tensor": [[3.44, -0.02, 0.11], [-0.02, 3.44, 0.07], [0.11, 0.07, 3.29]], "born_charges_e": [{"site": "La1", "mean": 4.16, "tensor": [[4.11, 0.22, 0.28], [0.14, 4.02, 0.24], [0.34, 0.05, 4.34]]}, {"site": "La2", "mean": 4.16, "tensor": [[4.25, -0.09, -0.07], [0.01, 4.14, -0.13], [-0.08, 0.08, 4.1]]}, {"site": "Ge", "mean": 3.27, "tensor": [[3.41, 0.12, -0.02], [-0.09, 3.39, -0.14], [0, -0.02, 3.0]]}, {"site": "C", "mean": 2.58, "tensor": [[3.02, -0.73, 1.08], [-0.38, 3.15, 1.08], [0.98, 0.82, 1.56]]}, {"site": "O1", "mean": -2.2, "tensor": [[-2.18, 0.14, -0.4], [0.15, -1.82, -0.36], [-0.4, -0.36, -2.61]]}, {"site": "O2", "mean": -2.23, "tensor": [[-2.19, -0.01, 0.21], [0.09, -2.25, -0.28], [0.26, -0.39, -2.24]]}, {"site": "O3", "mean": -1.79, "tensor": [[-2.26, 0.8, -0.22], [0.68, -2.29, -0.09], [-0.19, -0.16, -0.82]]}, {"site": "O4", "mean": -1.92, "tensor": [[-1.17, -0.16, 0.06], [-0.23, -2.87, -0.68], [0.04, -0.54, -1.72]]}, {"site": "O5", "mean": -2.15, "tensor": [[-2.69, -0.19, 0.39], [-0.13, -1.76, 0.51], [0.32, 0.47, -2.01]]}, {"site": "O6", "mean": -2.1, "tensor": [[-1.78, 0.12, -0.66], [0.07, -2.51, 0.29], [-0.66, 0.38, -2.01]]}, {"site": "O7", "mean": -1.77, "tensor": [[-2.51, -0.2, -0.65], [-0.29, -1.2, -0.43], [-0.6, -0.33, -1.6]]}]}, "ground_state": {"method": "r²SCAN", "program": "dft", "energy_above_hull_meV_per_atom": 0, "magnetic_order": "none"}, "run_times": {"this_property": ["HSE06 single point (22 atoms, 12 k-points): 17 s on 16 vCPUs (AMD EPYC).", "HSE06 DFPT permittivity and Born charges with their ground state (22 atoms, 12 k-points, further k-points of its own for the field's response): 92 s on 16 vCPUs (AMD EPYC).", "Together these used 29 vCPU-minutes."]}}